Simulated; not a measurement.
{"material": "P6₃/mmc Tm(10-11) on I4₁md NbP(001)", "family": "joints between two conductors", "design": {"substrate": "NbP", "film": "Tm", "fit": 1}, "method": "One abrupt interface between two stoichiometric slabs in vacuum, at 0 K, with the film strained to the substrate. Indices are on the axes of each space group's standard setting. Each crystal was relaxed beforehand in r²SCAN+rVV10 in VASP. The learned potential PET-MAD ranked its faces and endings, and with D3 chose the arrangement, and but for magnetic metals and some other magnets set the film's thinning and inner displacements and each slab's far face, which DFT holds as they are. On earlier builds of our DFT code (PAW, 480 eV, dipole correction), r²SCAN+rVV10 first relaxed up to 6 Å on each side of the interface, and the same atoms of each slab alone, for up to three pairs of endings. The reported pair is the one that then had the highest work of separation less the cost of its two cuts, which is the potential's less what the bare slabs gain in DFT. The (001) of NbP is cut with its metal outermost. Wherever its bare slab's outer plane isn't yet wholly of P, the method starts that slab again with its outer bilayer slid and turned over, so that each Nb lies over an atom of P in the next bilayer, and each P over one of Nb. The film is then joined to the substrate again. PET-MAD, with D3, tries 48 placings of the two relaxed slabs as rigid bodies, and r²SCAN+rVV10 relaxes the best. That cell ends 0.51 J/m² below the first, so it's reported, and its positions from the learned potential are that placing's. In the reported joined cell, NbP's outer plane is wholly of P. The other bare slab is the search's own, and may not be its lowest.", "check_against_measurements": {"summary": "The works were compared with published values for 30 pairs. The 6 pairs of solid elements, whose values rest on estimated surface energies, were 0.27 J/m² off (root mean square), but the 24 of a metal on a carbide, nitride or boride, mostly measured as liquid drops and then raised by 28% (the median by which the solid metals' calculated surface energies exceed their liquids' measured surface tensions), were 1.3 J/m² too high on average, and their differences hardly beat predicting none (1.15 against 1.26 J/m²). The work functions of 41 faces, nearly all of elements, were 0.31 eV off, and 0.11 eV too low on average. Works between other compounds, and the distance, are unchecked. About a fifth of the library was added after this comparison: most of its magnets, ordered alloys and semimetals, every crystal of over 24 atoms, and those with Pr, Nd or a noble gas.", "properties": {"work of separation": {"bar": "missed, with an error in a change of 1.18 J/m², against a bar of 0.45 and 1.44 for predicting no change", "least_change_taken_as_resolved": "1.45 J/m²"}, "contact potential": {"bar": "missed, with an error in a change of 0.41 eV, against a bar of 0.30 and 0.82 for predicting no change", "least_change_taken_as_resolved": "0.45 eV"}}}, "warnings": ["Nothing tests how far the two crystals would react in time, or whether this interface could be grown. Other faces, endings or oxygen contents can give very different values."], "caution": "Some of these results are doubtful; see the notes after them.", "substrate": {"formula": "NbP", "space_group": "I4_1md", "lattice_lengths_A": [3.334, 3.334, 11.399], "face": "(001)", "cells_in_the_ending": 1, "outer_planes_before_relaxing": "Nb, P at 0.9 Å, Nb at 2.8 Å", "on_the_relaxed_bare_face": "each element's outermost atom lies at a depth of 0.0 Å for P and 0.9 Å for Nb", "bare_work_function_eV": 4.59}, "film": {"formula": "Tm", "space_group": "P6_3/mmc", "lattice_lengths_A": [3.548, 3.548, 5.491], "face": "(10-11)", "cells_in_the_ending": 1, "outer_planes_before_relaxing": "Tm, Tm at 0.4 Å, Tm at 2.7 Å", "note": "The lattice lengths are the unstrained crystal's, and the bare levels the strained film's.", "bare_work_function_eV": 3.34}, "fit": "3 cells of Tm(10-11) on 6 of NbP(001), with [2-1-1-3] along [010], in 66.7 Å² and 90 atoms; the film is strained by +2.7% and −3.0% in the plane and +0.2% along its normal", "values": {"work_of_separation_J_per_m2": 3.04, "shortest_distance_across_A": 2.69, "contact_potential_eV": -1.25}, "standard_errors": {}, "definitions": {"work_of_separation_J_per_m2": "The energy to part the interface into two relaxed slabs, with the film still strained.", "shortest_distance_across_A": "The shortest distance between an atom of the substrate and one of the film.", "contact_potential_eV": "The film's work function less the substrate's, on the bare faces that join."}, "search": ["the learned potential PET-MAD, with D3's dispersion, relaxed 32 placings, and has a work of separation of 3.96 J/m² for the first joined cell, against its own bare slabs", "NbP ends, before relaxing and in one cell of its face, in Nb, P at 0.9 Å, Nb at 2.8 Å", "Tm ends, before relaxing and in one cell of its face, in Tm, Tm at 0.4 Å, Tm at 2.7 Å", "the potential has no spin, and was given Y in place of Tm"], "other_endings": [], "bonding": "shortest distance across 2.69 Å (Tm–P, the film's atom first); contacts within 1.17 times their covalent radii and 0.7 Å of both atoms' shortest: Tm–P 25.5 per nm² at 2.69–3.35 Å, Tm–Nb 7.5 per nm² at 2.95–3.36 Å", "structure": {"cell_A": [[-6.669, 0.0, 0.0], [-3.334, -10.003, 0.0], [0.0, 0.0, 40.32]], "symbols": "P Nb P Nb P Nb P Nb P Nb P Nb P Nb P Nb P Nb P Nb P Nb P Nb P Nb P Nb P Nb P Nb P Nb P Nb P Nb P Nb P Nb P Nb P Nb P Nb P Nb P Nb P Nb P Nb P Nb P Nb Tm Tm Tm Tm Tm Tm Tm Tm Tm Tm Tm Tm Tm Tm Tm Tm Tm Tm Tm Tm Tm Tm Tm Tm Tm Tm Tm Tm Tm Tm", "substrate_atoms": 60, "positions_from_the_learned_potential_A": [[-5.0, -5.01, 7.45], [-3.33, -3.34, 8.33], [-6.67, -5.01, 10.27], [-5.0, -3.34, 11.23], [-6.67, -6.67, 13.12], [-5.0, -5.0, 14.07], [-5.0, -6.67, 15.96], [-3.33, -5.0, 16.86], [-6.67, -5.0, 19.56], [-1.67, -0.0, 18.69], [-5.0, -1.68, 7.45], [-3.33, -0.01, 8.33], [-6.67, -1.67, 10.27], [-5.0, -0.01, 11.23], [-6.67, -3.33, 13.12], [-5.0, -1.67, 14.07], [-5.0, -3.33, 15.96], [-3.33, -1.67, 16.86], [-3.33, -5.0, 19.56], [-5.0, -6.67, 18.69], [-8.34, -5.01, 7.45], [-6.67, -3.34, 8.33], [-3.33, -5.01, 10.27], [-1.67, -3.34, 11.23], [-3.33, -6.67, 13.12], [-1.67, -5.0, 14.07], [-8.34, -6.67, 15.96], [-6.67, -5.0, 16.86], [-6.67, -1.67, 19.56], [-8.34, -6.67, 18.69], [-1.67, -1.68, 7.45], [-6.67, -0.01, 8.33], [-3.33, -1.67, 10.27], [-1.67, -0.01, 11.23], [-3.33, -3.33, 13.12], [-1.67, -1.67, 14.07], [-1.67, -3.33, 15.96], [-6.67, -1.67, 16.86], [-3.33, -8.34, 19.56], [-5.0, -3.34, 18.69], [-5.0, -8.34, 7.45], [-3.33, -6.68, 8.33], [-6.67, -8.34, 10.27], [-5.0, -6.68, 11.23], [-6.67, -10.0, 13.12], [-5.0, -8.34, 14.07], [-1.67, -0.0, 15.96], [-3.33, -8.34, 16.86], [-3.33, -1.67, 19.56], [-5.0, -0.0, 18.69], [-8.34, -8.34, 7.45], [-6.67, -6.68, 8.33], [-3.33, -8.34, 10.27], [-8.33, -6.68, 11.23], [-10.0, -10.0, 13.12], [-8.34, -8.34, 14.07], [-5.0, -0.0, 15.96], [-6.67, -8.34, 16.86], [-6.67, -8.34, 19.56], [-1.67, -3.34, 18.69], [-8.05, -7.7, 32.87], [-4.75, -8.48, 32.45], [-6.07, -6.39, 30.21], [-2.78, -7.24, 29.76], [-5.17, -8.45, 27.36], [-7.43, -5.99, 26.92], [-3.15, -7.18, 24.66], [-6.56, -8.04, 24.23], [-7.86, -5.94, 22.08], [-4.49, -6.74, 21.7], [-6.94, -4.37, 32.87], [-3.64, -5.15, 32.45], [-4.96, -3.05, 30.21], [-1.67, -3.91, 29.76], [-4.06, -5.11, 27.36], [-6.32, -2.66, 26.92], [-2.04, -3.85, 24.67], [-5.44, -4.71, 24.23], [-6.74, -2.6, 22.07], [-3.38, -3.41, 21.7], [-5.83, -1.04, 32.87], [-2.53, -1.82, 32.45], [-7.18, -9.72, 30.21], [-0.56, -0.57, 29.76], [-2.94, -1.78, 27.36], [-8.54, -9.32, 26.92], [-0.93, -0.51, 24.66], [-4.33, -1.38, 24.23], [-8.97, -9.27, 22.07], [-2.27, -0.07, 21.7]], "relaxed_positions_A": [[-5.0, -5.01, 7.45], [-3.33, -3.34, 8.33], [-6.67, -5.01, 10.27], [-5.0, -3.34, 11.23], [-6.67, -6.67, 13.12], [-5.0, -5.0, 14.07], [-5.0, -6.65, 15.94], [-3.33, -4.98, 16.88], [-6.59, -5.01, 19.74], [-1.68, 0.06, 18.62], [-5.0, -1.68, 7.45], [-3.33, -0.01, 8.33], [-6.67, -1.67, 10.27], [-5.0, -0.01, 11.23], [-6.67, -3.33, 13.12], [-5.0, -1.67, 14.07], [-5.01, -3.33, 15.99], [-3.32, -1.67, 16.86], [-3.32, -5.08, 19.65], [-5.04, -6.67, 18.57], [-8.34, -5.01, 7.45], [-6.67, -3.34, 8.33], [-3.33, -5.01, 10.27], [-1.67, -3.34, 11.23], [-3.33, -6.67, 13.12], [-1.67, -5.0, 14.07], [-8.34, -6.65, 15.97], [-6.68, -4.99, 16.88], [-6.66, -1.52, 19.68], [-8.31, -6.68, 18.67], [-1.67, -1.68, 7.45], [-6.67, -0.01, 8.33], [-3.33, -1.67, 10.27], [-1.67, -0.01, 11.23], [-3.33, -3.33, 13.12], [-1.67, -1.67, 14.07], [-1.66, -3.33, 15.99], [-6.67, -1.67, 16.88], [-3.38, -8.27, 19.59], [-5.02, -3.32, 18.74], [-5.0, -8.34, 7.45], [-3.33, -6.68, 8.33], [-6.67, -8.34, 10.27], [-5.0, -6.68, 11.23], [-6.67, -10.0, 13.12], [-5.0, -8.34, 14.07], [-1.66, -0.01, 15.96], [-3.33, -8.33, 16.82], [-3.37, -1.64, 19.59], [-4.97, 0.05, 18.65], [-8.34, -8.34, 7.45], [-6.67, -6.68, 8.33], [-3.33, -8.34, 10.27], [-8.33, -6.68, 11.23], [-10.0, -10.0, 13.12], [-8.34, -8.34, 14.07], [-5.0, -0.01, 15.97], [-6.66, -8.33, 16.83], [-6.72, -8.3, 19.83], [-1.65, -3.34, 18.82], [-8.08, -7.86, 32.85], [-4.79, -8.64, 32.43], [-6.1, -6.54, 30.19], [-2.82, -7.4, 29.74], [-5.2, -8.6, 27.34], [-7.46, -6.14, 26.9], [-3.19, -7.4, 24.56], [-6.6, -8.18, 24.22], [-8.12, -5.97, 21.79], [-4.76, -6.69, 21.51], [-6.97, -4.52, 32.85], [-3.68, -5.3, 32.43], [-4.99, -3.21, 30.19], [-1.71, -4.06, 29.74], [-4.09, -5.27, 27.34], [-6.35, -2.81, 26.9], [-2.05, -4.03, 24.67], [-5.42, -4.9, 24.35], [-6.69, -3.03, 21.93], [-3.47, -3.36, 21.72], [-5.86, -1.19, 32.85], [-2.56, -1.97, 32.43], [-7.21, -9.88, 30.19], [-0.59, -0.73, 29.74], [-2.98, -1.93, 27.34], [-8.58, -9.48, 26.9], [-0.97, -0.71, 24.62], [-4.36, -1.5, 24.33], [-8.92, -9.49, 21.73], [-2.23, -0.25, 21.58]], "largest_force_eV_per_A": 0.066}, "notes_on_the_results": {"warnings": ["The joined cell has rearranged, moving an atom of Nb in NbP by 2.1 Å, and another search could end elsewhere.", "Alone, the slab of NbP has rearranged, moving an atom of Nb by 2.0 Å, much as in the joined cell. Its bare levels are that slab's, and the work is measured against it.", "The 4f electrons of Tm are held in the core, as for a trivalent atom. The earlier builds, which ran the first relaxations and any first HSE06 run, had pslibrary's PAW files with an added f projector that was set by agreement with VASP.", "The new slab is one more start, and not a search of the face's reconstructions, and the second joined cell is one more placing. A lower joined cell would have a higher work, and could have another line-up and dipole. The comparison with measurements had each search's own bare slabs and joined cell, so it doesn't test a work that is found this way."]}, "run_times": ["structure search with the learned potential PET-MAD and D3 (90 atoms): 129 s on 16 vCPUs (AMD EPYC).", "r²SCAN+rVV10 relaxation of a slab in our DFT code, 3 runs (30 to 90 atoms): 130 to 333 s each on 16 vCPUs (Intel Xeon).", "r²SCAN+rVV10 single point of a slab in our DFT code, 3 runs (30 to 90 atoms): 43 to 231 s each on 16 vCPUs (AMD EPYC, Intel Xeon).", "r²SCAN+rVV10 single point of a slab in our DFT code, 2 runs (90 atoms): 109 to 131 s each on 16 vCPUs (AMD EPYC).", "r²SCAN+rVV10 single point of a slab in our DFT code, 3 runs (30 to 60 atoms): 57 to 184 s each on 8 vCPUs (AMD EPYC, Intel Xeon).", "r²SCAN+rVV10 relaxation of a slab in our DFT code (60 atoms): 111 s on 8 vCPUs (AMD EPYC).", "search of a film's placings with the learned potential PET-MAD and D3 (90 atoms): 64 s on 16 vCPUs (AMD EPYC).", "r²SCAN+rVV10 relaxation of a slab in our DFT code (90 atoms): 184 s on 16 vCPUs (AMD EPYC)."]}